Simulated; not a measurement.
{"formula": "Sc5Ga", "space_group": "Cmmm", "property": "magnetic ground state among collinear orders", "method": {"name": "r²SCAN", "program": "dft", "known_error": "On metals with no moment on V to Ni or in an f shell in our tests, it told rightly whether a magnet has a net moment or is an antiferromagnet in 4 of 7, gave moments to 7 of 18 that have no magnetic order, and made weak magnets' moments several times too large. Its competing phases and elements may have used any of our builds. Put on one zero, their energies agreed within 0.13 meV per atom in nine of ten, but about one magnetic run in fifty ended in another state."}, "notes": ["The moments are spins alone, and a site's is that within a sphere whose radius is about 0.4 of its atom's shortest bond.", "A label such as Sc1 counts that element's sites, in the structure's order."], "caution": "Some of these results are doubtful; see the notes after them.", "structure": {"cell": {"a": 4.429, "b": 13.783, "c": 4.422}, "sites": [["Sc", "2a", 0, 0, 0], ["Sc", "4i", 0, 0.3354, 0], ["Sc", "4j", 0, 0.1569, 0.5], ["Ga", "2c", 0.5, 0, 0.5]], "relaxed_in": "r²SCAN", "starting_structure": "a calculated one from the Alexandria database"}, "values": {"magnetic_order": "antiferromagnetic", "kind_of_order_is_decided_in_this_method": true, "net_moment_μB_per_formula_unit": 0.0, "site_moments_μB": {"Sc1": [0.26, -0.26], "Sc2": [0.27, -0.27], "Sc3": [0.43, -0.43], "Ga": [0.04, -0.04]}, "list_of_orders": [{"order": "spins opposed in none of the Sc1–Sc3 pairs at 3.08 Å, all of the Sc2–Sc2 pairs at 3.22 Å, all of the Sc3–Sc3 pairs at 3.41 Å, none of the Sc1–Sc1 pairs at 4.41 Å and none at 4.44 Å", "energy_meV_per_magnetic_atom": -1.8}, {"order": "the ground state's order (spins opposed in half of the Sc1–Sc3 pairs at 3.08 Å, none of the Sc2–Sc2 pairs at 3.22 Å, none of the Sc3–Sc3 pairs at 3.41 Å, none of the Sc1–Sc1 pairs at 4.41 Å and all at 4.44 Å)", "energy_meV_per_magnetic_atom": -1.5}, {"order": "parallel spins", "energy_meV_per_magnetic_atom": 0}]}, "ground_state": {"method": "r²SCAN", "program": "dft", "energy_above_hull_meV_per_atom": 78}, "notes_on_the_results": {"notes": ["By their coarse meshes of k-points, the list's energies can be several meV off.", "Spins are opposed in half of the Sc1–Sc3 pairs at 3.09 Å and in half of the Sc2–Sc3 pairs at 3.13 Å. The spins form (001) layers 2.2 Å apart, two up and two down. DFT often gives a metal weak moments that the real one lacks, so this one's may not be real.", "This is the lowest state found from 31 collinear starts. The list's distances and energies, per Sc, are from rougher runs with fewer k-points, on the structure relaxed from parallel spins. With the two compared states relaxed and with the full k-points, this state lies 5.6 meV per Sc below parallel spins. The order that is lowest in the list ends 3.7 meV per Sc above this one. The list leaves out further states, from +6.2 up.", "In its magnetic order, a distortion shifts atoms by up to 0.03 Å, which is averaged out in the structure that is given."]}}